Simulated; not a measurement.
{"material": "amorphous Al₄₂B₂₉Si₂₉ oxide", "family": "silicate glasses and oxynitrides", "design": {"base": "Al", "second": "B", "second_percent": 29, "third": "Si", "third_percent": 29, "fourth": null, "fourth_percent": 0, "nitrogen": 0}, "nominal_atomic_percent": {"Al": 15.88, "B": 10.96, "O": 62.19, "Si": 10.96}, "method": "One cell of this glass, which learned potentials quenched from the melt and DFT then relaxed. One cell's values scatter about the glass's. Springs kept the hot anions from pairing. So fast a quench leaves more disorder than a real glass has, and the composition may really crystallise or unmix. VASP then calculated the cells in r²SCAN+rVV10 at one k-point, without spin. A cell counts as relaxed if no force is over 0.15 eV/Å. A learned potential proposes how the ions follow a strain or a field, and directions in which it slides are pinned. That can leave one cell's modulus a fifth too high. The moduli are Voigt's averages, an upper bound. Neighbours are counted within 1.32 times the cation's usual distance to its three nearest anions, and their means are over the cations. The mean bond length averages each kind of bond's median. The formation energy is from the elements' crystals and molecules, whose runs had their own cutoff and k-meshes, with no correction. The electrons' responses are plain r²SCAN's. The spectrum is of independent electrons on a finer mesh, with the empty bands raised by HSE06's shift. Tauc's line is fitted where α is 30,000 to 200,000 per cm, and no gap is given where it ends well below the cells' lowest transitions. The index is at 633 nm, from ε∞ in a finite field, with that spectrum's dispersion.", "check_against_measurements": {"summary": "Against measurements on dense films and bulk glasses of oxides and oxynitrides, this method's mean error, and its root-mean-square error in a change, were: density 1% low and 5% (45 cases); Young's modulus 18% low and 21% (29 cases); index 1% high and 3% (34 cases); dielectric constant κ 3% low and 37% (76 cases); Tauc gap 13% low and 23% (31 cases, and 1 with no value). Over amorphous materials of all sorts, they were 1% high and 2% for 50 bond lengths, and 1% high and 13% for 53 coordination numbers. No formation energy or thermal conductivity was compared.", "properties": {"density": {"bar": "met", "least_change_taken_as_resolved": "12%"}, "Young's modulus": {"bar": "missed, with an error in a change of 21% (23% among films), against a bar of 11% and 64% for predicting no change", "least_change_taken_as_resolved": "26%"}, "refractive index": {"bar": "missed, with an error in a change of 4.1% among films, against a bar of 3.5% and 19% for predicting no change", "least_change_taken_as_resolved": "7%"}, "dielectric constant κ": {"bar": "missed, with an error in a change of 37% (45% among films), against a bar of 15% and 90% for predicting no change", "least_change_taken_as_resolved": "57%"}, "Tauc gap": {"bar": "missed, with an error in a change of 23%, against a bar of 9% and 39% for predicting no change", "least_change_taken_as_resolved": "26%"}, "mean bond length": {"bar": "missed, with an error in a change of 2.7% among films, against a bar of 2% and 22% for predicting no change", "least_change_taken_as_resolved": "4%"}, "mean coordination number": {"bar": "missed, with an error in a change of 13% (15% among films), against a bar of 10% and 69% for predicting no change", "least_change_taken_as_resolved": "17%"}}}, "atoms_in_the_cell": {"Al": 17, "B": 11, "O": 64, "Si": 11}, "density_g_per_cm3": 2.433, "youngs_modulus_gpa": 60.912, "mean_coordination": 3.846, "mean_bond_length_angstrom": 1.652, "formation_energy_ev_per_atom": -2.902, "static_dielectric_constant": 5.614, "refractive_index": 1.539, "tauc_gap_ev": 6.701, "bulk_modulus_gpa": 49.204, "shear_modulus_gpa": 23.542, "electronic_dielectric_constant": 2.339, "hse06_gap_between_levels_at_gamma_ev": 5.586, "failures": [], "structure_from_the_learned_potential": {"cubic_cell_side_angstrom": 10.953, "positions_angstrom": {"Al": [[4.411, 6.758, 3.841], [3.983, 4.17, 8.758], [7.26, 10.71, 2.871], [8.064, 7.905, 9.917], [0.72, 6.626, 2.019], [2.658, 4.539, 2.61], [2.324, 4.592, 10.874], [4.209, 2.678, 0.725], [7.917, 5.08, 4.482], [5.54, 5.297, 6.391], [10.588, 1.031, 3.194], [5.417, 10.687, 4.879], [5.878, 10.446, 10.726], [6.298, 9.716, 8.054], [1.574, 5.181, 7.732], [7.196, 5.536, 8.723], [9.773, 6.736, 4.328]], "B": [[7.533, 3.749, 6.979], [9.702, 1.474, 9.712], [0.196, 3.52, 9.295], [1.11, 8.622, 7.328], [3.459, 3.729, 5.947], [5.41, 8.086, 6.04], [2.072, 10.923, 2.67], [6.981, 6.296, 0.777], [1.824, 10.018, 9.223], [0.615, 0.253, 5.879], [7.726, 7.774, 2.703]], "O": [[9.649, 10.009, 0.628], [7.063, 0.581, 4.503], [10.391, 2.756, 3.055], [7.182, 6.336, 10.345], [7.782, 9.026, 3.113], [7.856, 3.976, 8.252], [0.846, 9.775, 10.134], [7.18, 0.051, 0.946], [5.872, 8.19, 7.297], [9.276, 7.312, 5.851], [9.253, 1.635, 0.052], [10.912, 8.001, 7.818], [1.445, 8.541, 5.987], [9.673, 4.906, 4.509], [5.439, 10.453, 3.042], [0.474, 8.093, 1.211], [1.934, 0.539, 5.98], [2.043, 9.154, 8.171], [8.719, 9.346, 7.484], [4.846, 7.908, 2.69], [2.73, 3.259, 1.459], [6.835, 4.141, 3.649], [4.548, 1.152, 10.867], [8.919, 0.582, 2.544], [10.435, 2.339, 9.041], [10.803, 0.463, 4.813], [2.582, 5.376, 9.205], [4.109, 2.339, 8.515], [4.104, 4.024, 10.531], [5.444, 2.859, 1.908], [6.988, 9.276, 9.68], [5.489, 5.222, 8.152], [5.366, 6.773, 5.428], [2.588, 0.202, 9.311], [7.154, 2.626, 6.326], [7.488, 7.434, 1.365], [8.883, 0.866, 6.537], [4.388, 5.099, 3.035], [3.021, 4.255, 7.142], [4.847, 9.426, 0.653], [4.409, 0.999, 5.357], [4.978, 9.059, 5.257], [2.895, 9.832, 2.416], [1.173, 6.028, 6.267], [7.318, 4.966, 6.18], [2.67, 2.928, 5.197], [5.193, 10.756, 9.02], [0.798, 0.091, 2.261], [1.285, 4.582, 3.653], [0.16, 4.382, 8.251], [2.598, 1.006, 3.431], [8.104, 6.714, 3.59], [2.118, 5.748, 1.357], [10.34, 5.464, 2.175], [2.827, 6.864, 4.364], [0.097, 10.647, 7.071], [9.286, 0.308, 9.078], [6.449, 10.895, 6.738], [0.894, 3.668, 10.434], [0.418, 7.235, 3.876], [8.289, 6.97, 8.282], [9.726, 7.964, 10.209], [6.378, 5.279, 1.356], [4.69, 4.094, 5.546]], "Si": [[4.018, 0.958, 9.297], [9.371, 7.825, 7.339], [9.533, 10.778, 7.558], [7.395, 1.055, 6.035], [10.725, 8.936, 0.066], [1.506, 7.135, 5.176], [2.914, 1.341, 4.971], [8.813, 0.355, 0.917], [5.767, 4.28, 2.495], [10.703, 4.285, 3.267], [4.448, 9.389, 2.193]]}}, "structure_relaxed_by_dft": {"cubic_cell_side_angstrom": 10.925, "positions_angstrom": {"Al": [[4.41, 6.724, 3.816], [3.962, 4.166, 8.731], [7.24, 10.692, 2.849], [8.039, 7.876, 9.93], [0.72, 6.611, 2.025], [2.642, 4.5, 2.616], [2.317, 4.588, 10.848], [4.186, 2.641, 0.728], [7.885, 5.08, 4.494], [5.528, 5.281, 6.376], [10.573, 1.005, 3.19], [5.412, 10.651, 4.868], [5.865, 10.436, 10.678], [6.323, 9.671, 8.024], [1.563, 5.198, 7.716], [7.164, 5.529, 8.705], [9.748, 6.727, 4.321]], "B": [[7.51, 3.718, 6.999], [9.641, 1.522, 9.673], [0.158, 3.576, 9.28], [1.104, 8.616, 7.304], [3.431, 3.713, 5.926], [5.413, 8.054, 6.007], [2.073, 10.848, 2.653], [6.94, 6.27, 0.78], [1.843, 9.984, 9.194], [0.63, 0.23, 5.877], [7.7, 7.759, 2.698]], "O": [[9.633, 10.018, 0.597], [7.043, 0.603, 4.462], [10.374, 2.735, 3.081], [7.135, 6.31, 10.321], [7.769, 9.015, 3.097], [7.804, 3.947, 8.278], [0.858, 9.753, 10.103], [7.156, 0.064, 0.936], [5.888, 8.148, 7.263], [9.234, 7.298, 5.839], [9.191, 1.677, 0.045], [10.882, 7.989, 7.798], [1.412, 8.566, 5.95], [9.639, 4.895, 4.523], [5.426, 10.407, 3.029], [0.468, 8.081, 1.225], [1.943, 0.546, 5.992], [2.064, 9.112, 8.146], [8.68, 9.327, 7.476], [4.869, 7.852, 2.651], [2.716, 3.216, 1.477], [6.819, 4.123, 3.657], [4.574, 1.14, 10.812], [8.904, 0.586, 2.534], [10.375, 2.391, 9.004], [10.798, 0.401, 4.793], [2.575, 5.374, 9.185], [4.125, 2.344, 8.464], [4.068, 3.984, 10.503], [5.437, 2.823, 1.899], [6.975, 9.247, 9.665], [5.457, 5.212, 8.134], [5.374, 6.737, 5.387], [2.608, 0.2, 9.275], [7.124, 2.606, 6.338], [7.47, 7.408, 1.357], [8.878, 0.863, 6.487], [4.362, 5.059, 3.041], [2.974, 4.229, 7.124], [4.841, 9.404, 0.625], [4.417, 1.001, 5.359], [4.951, 9.027, 5.233], [2.89, 9.749, 2.393], [1.2, 6.057, 6.256], [7.306, 4.946, 6.194], [2.661, 2.914, 5.146], [5.216, 10.736, 8.956], [0.803, 0.078, 2.231], [1.28, 4.59, 3.67], [0.11, 4.471, 8.256], [2.616, 0.938, 3.433], [8.071, 6.695, 3.588], [2.116, 5.722, 1.369], [10.305, 5.455, 2.195], [2.837, 6.899, 4.342], [0.104, 10.613, 7.082], [9.223, 0.352, 9.041], [6.455, 10.831, 6.683], [0.867, 3.694, 10.421], [0.416, 7.23, 3.859], [8.268, 6.941, 8.281], [9.705, 7.942, 10.19], [6.333, 5.259, 1.367], [4.671, 4.077, 5.547]], "Si": [[4.036, 0.955, 9.235], [9.339, 7.801, 7.333], [9.501, 10.758, 7.539], [7.381, 1.05, 5.999], [10.707, 8.923, 0.067], [1.511, 7.157, 5.149], [2.919, 1.324, 4.961], [8.787, 0.38, 0.907], [5.745, 4.245, 2.502], [10.669, 4.271, 3.288], [4.451, 9.336, 2.166]]}}, "run_times": ["melt and quench on the learned potential PET-MAD-S 1.6 (with VASP's single points, to correct its pressure), 6 runs (98 to 103 atoms): 3,038 to 3,680 s each on 4 vCPUs (Intel Xeon).", "r²SCAN+rVV10 relaxation in VASP, 6 runs (98 to 103 atoms): 330 to 1,092 s each on 16 vCPUs (AMD EPYC, Intel Xeon).", "r²SCAN response to a field in VASP, 4 runs (98 to 103 atoms): 1,091 to 1,833 s each on 16 vCPUs (AMD EPYC).", "r²SCAN+rVV10 force constants in VASP, 4 runs (98 to 103 atoms): 356 to 699 s each on 16 vCPUs (AMD EPYC, Intel Xeon).", "r²SCAN+rVV10 elastic constants in VASP, 5 runs (98 to 103 atoms): 798 to 1,396 s each on 16 vCPUs (AMD EPYC).", "HSE06 levels in VASP, 4 runs (98 to 103 atoms): 99 to 204 s each on 16 vCPUs (AMD EPYC).", "r²SCAN optical spectrum in VASP, 4 runs (98 to 103 atoms): 304 to 572 s each on 16 vCPUs (AMD EPYC).", "r²SCAN+rVV10 elastic constants in VASP, with no result: 995 s on 16 vCPUs (AMD EPYC)."]}